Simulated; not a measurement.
{"formula": "Zr3PdPt2Zn2In", "space_group": "Amm2", "property": "electric field gradients and quadrupole couplings", "method": {"name": "r²SCAN", "program": "our DFT code", "known_error": "These runs use's own PAW data, which differ from the ground state's."}, "notes": ["The gradients are for atoms at rest. Vzz is the tensor's principal value of largest size. A coupling is the size of eQVzz/h, for the isotope's tabulated quadrupole moment Q (Stone, IAEA, INDC(NDS)-0833, 2021). A site's number counts its element's sites in the structure's order.", "Spin–orbit coupling is left out, which can move the gradients at and beside Pt and In. In our tests it moved some heavy elements' by next to nothing, and Bi's in Bi₂Se₃ by over half.", "We haven't compared a gradient at Pt with measurement, so the known error doesn't cover it."], "caution": "Some of these results are doubtful; see the notes after them.", "structure": {"cell": {"a": 3.504, "b": 12.627, "c": 7.35}, "sites": [["Zr", "2a", 0, 0, 0], ["Zr", "4d", 0, 0.2076, 0.4087], ["Pd", "2a", 0, 0, 0.6263], ["Pt", "4e", 0.5, 0.1672, 0.1021], ["Zn", "4e", 0.5, 0.1352, 0.7383], ["In", "2b", 0.5, 0, 0.3508]], "relaxed_in": "r²SCAN", "starting_structure": "a calculated one from the Open Quantum Materials Database"}, "values": {"sites": {"Zr1": {"Vzz_1e21_V_per_m2": -3.43, "asymmetry": 0.97, "isotope": "91Zr", "quadrupole_coupling_size_MHz": 14.6, "highest_NQR_line_MHz": 3.88}, "Zr2": {"Vzz_1e21_V_per_m2": 5.23, "asymmetry": 0.14, "isotope": "91Zr", "quadrupole_coupling_size_MHz": 22.2, "highest_NQR_line_MHz": 6.65}, "Pd": {"Vzz_1e21_V_per_m2": -4.17, "asymmetry": 0.99, "isotope": "105Pd", "quadrupole_coupling_size_MHz": 66.6, "highest_NQR_line_MHz": 17.7}, "Pt": {"Vzz_1e21_V_per_m2": 35.0, "asymmetry": 0.23, "Vzz_axis": "along a"}, "Zn": {"Vzz_1e21_V_per_m2": -1.44, "asymmetry": 0.85, "isotope": "67Zn", "quadrupole_coupling_size_MHz": 4.24, "highest_NQR_line_MHz": 1.15}, "In": {"Vzz_1e21_V_per_m2": 6.0, "asymmetry": 0.81, "isotope": "115In", "quadrupole_coupling_size_MHz": 112, "highest_NQR_line_MHz": 17.6}}}, "ground_state": {"method": "r²SCAN", "program": "our DFT code", "energy_above_hull_meV_per_atom": 0, "magnetic_order": "none"}, "notes_on_the_results": {"notes": ["By Löwdin's projections in our DFT code, Pt's d orbitals hold 8.94 electrons, and dxy + dx²−y² − (dxz + dyz)/2 − dz² is 0.00, with z along the axis of Vzz. These counts move charge from anions to cations, so they compare only between sites with like neighbours, and to about 0.03 electron. A positive imbalance makes Vzz more positive, but uneven p orbitals, which aren't counted, often outweigh it.", "The gradient at Pd and Pt is what is left of large parts that cancel. In our repeats of gradients over 0.3 × 10²¹ V/m² that passed our other checks, our DFT code's and VASP's sizes differed by over a quarter at 3 of 36 sites of Pd.", "At Zr1, Zr2, Pd, Zn and In, a coarser mesh of k-points may change the gradient by up to a quarter, or by 0.04 × 10²¹ V/m² where it is small.", "Where the asymmetry is near 1, Vzz's sign and axis say little."]}, "run_times": {"this_property": ["Our DFT code, r²SCAN single point with electric field gradients (9 atoms, 2,783 k-points): 5.9 min on 4 vCPUs (Intel Xeon).", "Our DFT code, r²SCAN single point with electric field gradients on a coarser k-mesh as a check (9 atoms, 1,248 k-points): 78 s on 4 vCPUs (Intel Xeon).", "Our DFT code, r²SCAN single point (9 atoms, 528 k-points): 48 s on 4 vCPUs (AMD EPYC).", "Together these used 32 vCPU-minutes."]}}